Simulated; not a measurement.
{"material": "amorphous Si₆₀Bi₂₅Hf₁₅ oxide", "family": "optical oxide films and glasses", "design": {"base": "Si", "second": "Bi", "second_percent": 25, "third": "Hf", "third_percent": 15, "fourth": null, "fourth_percent": 0}, "nominal_atomic_percent": {"Bi": 8.7, "Hf": 5.22, "O": 65.22, "Si": 20.87}, "method": "One cell of this glass, which learned potentials quenched from the melt and DFT then relaxed. One cell's values scatter about the glass's. Springs kept the hot anions from pairing. So fast a quench leaves more disorder than a real glass has, and the composition may really crystallise or unmix. VASP then calculated the cells in r²SCAN+rVV10 at one k-point, without spin. A cell counts as relaxed if no force is over 0.15 eV/Å. A learned potential proposes how the ions follow a strain or a field, and directions in which it slides are pinned. That can leave one cell's modulus a fifth too high. The moduli are Voigt's averages, an upper bound. Neighbours are counted within 1.32 times the cation's usual distance to its three nearest anions, and their means are over the cations. The mean bond length averages each kind of bond's median. The formation energy is from the elements' crystals and molecules, whose runs had their own cutoff and k-meshes, with no correction. The electrons' responses are plain r²SCAN's. The spectrum is of independent electrons on a finer mesh, with the empty bands raised by HSE06's shift. Tauc's line is fitted where α is 30,000 to 200,000 per cm, and no gap is given where it ends well below the cells' lowest transitions. The index is at 633 nm, from ε∞ in a finite field, with that spectrum's dispersion.", "check_against_measurements": {"summary": "Against measurements on dense films and bulk glasses of oxides and oxynitrides, this method's mean error, and its root-mean-square error in a change, were: density 1% low and 5% (45 cases); Young's modulus 18% low and 21% (29 cases); index 1% high and 3% (34 cases); dielectric constant κ 3% low and 37% (76 cases); Tauc gap 13% low and 23% (31 cases, and 1 with no value). Over amorphous materials of all sorts, they were 1% high and 2% for 50 bond lengths, and 1% high and 13% for 53 coordination numbers. No formation energy or thermal conductivity was compared.", "properties": {"density": {"bar": "met", "least_change_taken_as_resolved": "12%"}, "Young's modulus": {"bar": "missed, with an error in a change of 21% (23% among films), against a bar of 11% and 64% for predicting no change", "least_change_taken_as_resolved": "26%"}, "refractive index": {"bar": "missed, with an error in a change of 4.1% among films, against a bar of 3.5% and 19% for predicting no change", "least_change_taken_as_resolved": "7%"}, "dielectric constant κ": {"bar": "missed, with an error in a change of 37% (45% among films), against a bar of 15% and 90% for predicting no change", "least_change_taken_as_resolved": "57%"}, "Tauc gap": {"bar": "missed, with an error in a change of 23%, against a bar of 9% and 39% for predicting no change", "least_change_taken_as_resolved": "26%"}, "mean bond length": {"bar": "missed, with an error in a change of 2.7% among films, against a bar of 2% and 22% for predicting no change", "least_change_taken_as_resolved": "4%"}, "mean coordination number": {"bar": "missed, with an error in a change of 13% (15% among films), against a bar of 10% and 69% for predicting no change", "least_change_taken_as_resolved": "17%"}}}, "atoms_in_the_cell": {"Bi": 10, "Hf": 5, "O": 67, "Si": 21}, "density_g_per_cm3": 5.149, "youngs_modulus_gpa": 65.847, "mean_coordination": 4.556, "mean_bond_length_angstrom": 1.912, "formation_energy_ev_per_atom": -2.68, "bulk_modulus_gpa": 41.988, "shear_modulus_gpa": 26.581, "failures": [], "structure_from_the_learned_potential": {"cubic_cell_side_angstrom": 11.501, "positions_angstrom": {"Bi": [[8.951, 4.804, 8.639], [0.596, 1.645, 0.058], [5.796, 5.39, 2.053], [9.034, 7.761, 1.622], [6.152, 1.688, 8.175], [11.134, 11.44, 7.471], [3.78, 2.944, 10.69], [6.151, 8.556, 10.914], [2.768, 7.005, 4.004], [5.061, 6.516, 7.079]], "Hf": [[3.247, 10.397, 1.576], [2.288, 8.626, 7.261], [8.087, 0.253, 1.706], [1.143, 5.574, 9.239], [5.885, 9.036, 2.729]], "O": [[9.038, 10.018, 0.823], [4.833, 10.843, 5.726], [1.958, 0.699, 10.25], [10.932, 6.524, 6.617], [7.135, 5.718, 9.171], [2.848, 4.274, 8.994], [5.148, 7.116, 3.062], [4.723, 4.428, 7.009], [1.979, 7.183, 8.552], [10.637, 1.974, 10.084], [9.672, 5.687, 4.542], [2.284, 3.446, 6.57], [9.631, 3.584, 2.417], [7.638, 4.177, 4.15], [7.543, 2.021, 2.591], [0.111, 9.024, 7.008], [8.304, 2.763, 9.179], [7.026, 8.195, 1.287], [1.504, 6.9, 0.258], [9.348, 2.168, 4.598], [0.06, 4.178, 5.496], [2.078, 9.64, 11.183], [8.824, 7.6, 10.916], [9.601, 0.121, 3.016], [1.878, 0.275, 2.132], [4.354, 8.995, 7.547], [4.691, 9.105, 0.942], [6.16, 11.055, 7.95], [1.91, 10.255, 8.491], [11.03, 6.695, 9.794], [2.354, 2.656, 3.038], [7.55, 8.628, 3.834], [10.4, 9.482, 9.987], [5.466, 3.973, 10.133], [4.707, 6.481, 9.181], [6.666, 8.968, 6.326], [4.112, 10.645, 9.945], [9.401, 7.908, 8.237], [3.562, 4.979, 3.683], [2.442, 9.611, 5.454], [0.283, 1.314, 3.97], [3.125, 6.973, 6.142], [8.204, 5.66, 1.547], [2.791, 0.585, 4.581], [11.246, 11.337, 0.264], [4.26, 0.411, 0.664], [6.562, 10.851, 2.443], [0.218, 1.862, 6.94], [5.716, 6.206, 0.02], [4.05, 2.156, 8.149], [4.057, 10.038, 3.411], [9.28, 8.468, 5.766], [2.041, 8.784, 2.034], [1.545, 4.926, 2.068], [8.361, 4.46, 6.658], [10.282, 11.36, 5.604], [8.469, 1.293, 11.496], [7.405, 6.583, 5.461], [1.084, 4.508, 11.007], [5.532, 1.422, 10.186], [6.53, 10.689, 11.121], [11.26, 8.76, 0.722], [10.739, 5.629, 1.107], [3.92, 4.006, 1.279], [0.683, 6.525, 4.277], [9.249, 3.862, 11.309], [0.223, 4.279, 8.068]], "Si": [[0.822, 5.479, 0.756], [8.503, 2.948, 3.447], [9.942, 7.89, 9.784], [1.343, 8.464, 0.646], [3.486, 10.652, 4.846], [5.503, 9.981, 6.947], [9.123, 2.377, 10.549], [11.17, 5.721, 5.189], [9.416, 4.645, 1.223], [1.796, 1.205, 3.452], [3.494, 3.6, 7.625], [5.174, 11.5, 10.894], [5.754, 5.557, 10.015], [10.258, 0.833, 4.298], [8.281, 5.21, 5.244], [2.868, 4.088, 2.538], [10.35, 8.02, 6.895], [10.43, 10.024, 0.035], [7.739, 8.205, 5.355], [2.485, 10.704, 9.909], [0.674, 3.391, 6.776]]}}, "structure_relaxed_by_dft": {"cubic_cell_side_angstrom": 11.441, "positions_angstrom": {"Bi": [[8.938, 4.768, 8.545], [0.564, 1.652, 0.088], [5.797, 5.362, 2.033], [8.994, 7.718, 1.707], [6.167, 1.725, 8.126], [11.071, 11.374, 7.482], [3.801, 2.907, 10.589], [6.223, 8.488, 10.851], [2.755, 6.94, 3.998], [5.052, 6.52, 7.027]], "Hf": [[3.211, 10.324, 1.575], [2.265, 8.608, 7.246], [7.98, 0.212, 1.662], [1.14, 5.567, 9.256], [5.833, 8.972, 2.75]], "O": [[9.004, 9.926, 0.851], [4.771, 10.878, 5.733], [2.034, 0.76, 10.259], [10.806, 6.451, 6.589], [7.117, 5.752, 9.051], [2.846, 4.33, 8.962], [5.08, 7.064, 3.136], [4.754, 4.394, 6.987], [1.913, 7.211, 8.581], [10.617, 1.952, 9.945], [9.589, 5.627, 4.476], [2.29, 3.438, 6.55], [9.567, 3.512, 2.373], [7.533, 4.153, 4.066], [7.426, 2.011, 2.489], [0.097, 8.953, 7.02], [8.243, 2.713, 9.101], [6.977, 8.109, 1.327], [1.497, 6.819, 0.092], [9.195, 2.136, 4.567], [0.048, 4.137, 5.468], [2.095, 9.591, 11.081], [8.662, 7.586, 10.859], [9.505, 0.121, 2.97], [1.807, 0.236, 2.119], [4.351, 8.972, 7.5], [4.701, 9.072, 0.97], [6.228, 10.996, 7.899], [1.924, 10.292, 8.434], [10.855, 6.587, 9.742], [2.239, 2.662, 2.902], [7.594, 8.451, 3.722], [10.29, 9.393, 9.897], [5.507, 3.968, 10.05], [4.676, 6.491, 9.127], [6.591, 8.957, 6.145], [4.159, 10.606, 9.919], [9.268, 7.834, 8.169], [3.535, 4.888, 3.802], [2.389, 9.62, 5.46], [0.22, 1.328, 3.941], [3.067, 6.944, 6.161], [8.176, 5.609, 1.516], [2.754, 0.648, 4.534], [11.222, 11.225, 0.15], [4.247, 0.42, 0.711], [6.54, 10.778, 2.612], [0.234, 1.845, 6.923], [5.717, 6.213, 11.43], [4.016, 2.19, 8.227], [3.992, 9.985, 3.419], [9.238, 8.446, 5.717], [2.061, 8.637, 1.954], [1.657, 5.061, 2.079], [8.302, 4.351, 6.578], [10.187, 11.304, 5.601], [8.511, 1.263, 11.429], [7.366, 6.53, 5.47], [1.08, 4.389, 10.999], [5.571, 1.423, 10.17], [6.569, 10.68, 11.221], [11.213, 8.656, 0.664], [10.718, 5.579, 1.139], [3.975, 4.019, 1.334], [0.643, 6.51, 4.265], [9.253, 3.841, 11.199], [0.236, 4.281, 8.048]], "Si": [[0.851, 5.434, 0.757], [8.395, 2.905, 3.377], [9.793, 7.811, 9.722], [1.36, 8.381, 0.551], [3.437, 10.654, 4.838], [5.491, 9.971, 6.893], [9.11, 2.346, 10.45], [11.079, 5.67, 5.152], [9.389, 4.599, 1.193], [1.725, 1.217, 3.409], [3.491, 3.622, 7.607], [5.2, 0.014, 10.902], [5.75, 5.555, 9.92], [10.143, 0.817, 4.279], [8.205, 5.141, 5.19], [2.893, 4.089, 2.566], [10.27, 7.963, 6.865], [10.368, 9.93, 0.006], [7.717, 8.139, 5.283], [2.525, 10.703, 9.859], [0.679, 3.376, 6.758]]}}, "run_times": ["melt and quench on the learned potential PET-MAD-S 1.6 (with VASP's single points, to correct its pressure), 6 runs (98 to 103 atoms): 6,317 to 7,319 s each on 4 vCPUs (AMD EPYC).", "r²SCAN+rVV10 relaxation in VASP, 6 runs (98 to 103 atoms): 329 to 773 s each on 16 vCPUs (AMD EPYC, Intel Xeon).", "r²SCAN response to a field in VASP, 4 runs (98 to 103 atoms): 729 to 2,046 s each on 16 vCPUs (AMD EPYC, Intel Xeon).", "r²SCAN response to a field in VASP (again, by damped steps, as the Born charges had missed their sum rule), 4 runs (98 to 103 atoms): 1,041 to 1,509 s each on 16 vCPUs (AMD EPYC, Intel Xeon).", "r²SCAN+rVV10 force constants in VASP, 4 runs (98 to 103 atoms): 392 to 1,112 s each on 16 vCPUs (AMD EPYC, Intel Xeon).", "r²SCAN+rVV10 elastic constants in VASP, 6 runs (98 to 103 atoms): 666 to 1,280 s each on 16 vCPUs (AMD EPYC, Intel Xeon).", "HSE06 levels in VASP, 4 runs (98 to 103 atoms): 174 to 224 s each on 16 vCPUs (AMD EPYC).", "r²SCAN optical spectrum in VASP, 4 runs (98 to 103 atoms): 428 to 828 s each on 16 vCPUs (AMD EPYC)."]}